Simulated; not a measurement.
{"formula": "Tb", "space_group": "P6_3/mmc", "property": "a first look at the mean thermal expansion and, from orthorhombic up, each axis's", "method": {"name": "quasi-harmonic phonons in a learned potential, starting from the crystal as relaxed in r²SCAN", "program": "the learned potential PET-OMat", "settings": {"potential": "PET-OMat"}, "run_in": "PET-OMat", "by_quantity": ["bulk modulus: PET-OMat, Reuss's bound at 300 K, on a structure that the potential relaxed and DFT didn't", "Grüneisen parameter: PET-OMat, quasi-harmonic to first order, on a structure that the potential relaxed and DFT didn't, at 300 K", "heat capacity: PET-OMat, quasi-harmonic to first order, at constant pressure, on a structure that the potential relaxed and DFT didn't, at 300 K", "linear thermal expansion: PET-OMat, quasi-harmonic to first order, on a structure that the potential relaxed and DFT didn't, at 300 K; a mean over directions"], "in_general": "The potential, not DFT, relaxes the crystal, whose phonons are calculated with it pulled and pushed. Grüneisen's relation gives the expansion, at the volume of 0 K. A potential's phonons can change erratically with strain. Which axis expands most is often wrong. The potential gives the forces and stresses. Our own scripts relax the crystal and take its compliance and force constants by finite differences, phonopy interpolates those, and the scripts sum over the modes.", "caveats": ["This first-order formula was chosen here over the full quasi-harmonic one because it matched measured expansions better, and this crystal may have been among those compared.", "Our PAW files hold the 4f electrons of Tb in the core, as those of a trivalent ion, so its 4f moments and levels are left out unless a method treats that shell by name."]}, "values": {"mean_linear_thermal_expansion_at_300_K_by_a_learned_potential_in_10⁻⁶/K": 5.3, "mean_linear_thermal_expansion_from_300_to_1000_K_by_a_learned_potential_in_10⁻⁶/K": null, "mean_Grüneisen_parameter_at_300_K_by_a_learned_potential": 0.42, "thermal_pressure_coefficient_at_300_K_by_a_learned_potential_in_MPa/K": 0.52, "Reuss_bulk_modulus_at_300_K_by_a_learned_potential_in_GPa": "32.9 (and 33.0 at 0 K without vibrations)", "heat_capacity_at_constant_pressure_at_300_K_by_a_learned_potential_in_J/(K·mol_of_atoms)": 24.8, "thermal_expansion_along_a_at_300_K_by_a_learned_potential_in_10⁻⁶/K": -1.0, "thermal_expansion_along_b_at_300_K_by_a_learned_potential_in_10⁻⁶/K": -1.0, "thermal_expansion_along_c_at_300_K_by_a_learned_potential_in_10⁻⁶/K": 18.0}, "structure": {"cell": {"a": 3.625, "c": 5.783}, "sites": [["Tb", "2c", "1/3", "2/3", 0.25]], "relaxed_in": "r²SCAN", "starting_structure": "a measured one from the Crystallography Open Database"}, "notes_on_the_results": {"notes": ["Thermal expansion, quasi-harmonic to first order, in the learned potential PET-OMat, which learned PBE. The potential itself relaxed the crystal, to 32.49 Å³ per atom, and every value here is for that structure, which DFT didn't relax. The phonons are on a dense mesh, with the crystal pulled and pushed a little. The axes are those of its cell in P6_3/mmc, with a = 3.62 and c = 5.71 Å. The values along them are very unsure: the length of our pulls alone can part two equivalent directions by 10 × 10⁻⁶/K, as it did when hcp Zr was treated as orthorhombic. It leaves out electrons, spins, defects, melting and other changes of phase, and any anharmonicity beyond the modes' shift with strain. PET-OMat takes no spins as input, and learned mostly from parallel ones.", "At 300 K the mean linear coefficient is 5.3 × 10⁻⁶/K: −1.0 across c and 18.0 along c. The mean coefficient is 4.7 at 100 K, 5.2 at 200 K, 5.3 at 400 K, 5.3 at 500 K and 5.4 at 700 K. By 1000 K its length along an axis has changed by over 1.7%, beyond which this first-order theory isn't trusted. At face value, and if the crystal stays solid, it gives an average of 5.3 from 300 to 1000 K, which isn't counted as a result. The modes and the stiffness are kept as at 0 K, so a real crystal's coefficient usually rises further when hot.", "At 300 K the coefficient is the mean Grüneisen parameter, 0.42, times the heat capacity, 1.26 J/(K cm³), over three times the bulk modulus, 33.0 GPa by Reuss's bound, all at the volume that zero-point motion gives at 0 K. The first two multiply to the thermal pressure coefficient, by which the pressure rises at fixed volume: 0.52 MPa/K.", "The lowest third of the modes, at 46 cm⁻¹ on average, have a Grüneisen parameter of 0.02, and add 0.1 × 10⁻⁶/K to the mean coefficient. For the middle third (70 cm⁻¹) those are 0.34 and 1.5, and for the highest (90 cm⁻¹) 0.89 and 3.8.", "If the cell were held, the thermal pressure would grow by 0.35 across c and 1.12 along c, in MPa/K. The compliances that turn that into strain, at the volume of 0 K, are S₁₁ + S₁₂ = 18.6, S₁₃ = −6.82 and S₃₃ = 20.4 per TPa.", "Zero-point motion changes the static crystal's volume by +0.10%, and warming to 300 K by a further +0.39%. That takes the bulk modulus from the static crystal's 33.0 GPa to 32.9. The heat capacity at 300 K is 24.7 J/(K·mol of atoms) at constant volume, and 24.8 at constant pressure."], "on_the_method": {"caveats": ["The phonons are on a dense mesh, with the crystal pulled and pushed a little. The axes are those of its cell in P6_3/mmc, with a = 3.62 and c = 5.71 Å. The values along them are very unsure: the length of our pulls alone can part two equivalent directions by 10 × 10⁻⁶/K, as it did when hcp Zr was treated as orthorhombic. It leaves out electrons, spins, defects, melting and other changes of phase, and any anharmonicity beyond the modes' shift with strain."]}}, "run_times": {"this_calculation": ["The learned potential PET-OMat, relaxation (2 atoms): 14 s on 4 vCPUs (Intel Xeon).", "The learned potential PET-OMat, relaxation, and quasi-harmonic phonons in supercells (2-atom unit cell): 23 s on 4 vCPUs (Intel Xeon).", "Together these used 2.5 vCPU-minutes."]}}